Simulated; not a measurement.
{"formula": "Tl4GaBr5", "space_group": "I4/mmm", "property": "band gap", "method": {"name": "HSE06, without phonons or spin–orbit coupling, but for the values that name the coupling", "program": "dft", "known_error": "In our tests on ten halides of Tl or Pb, HSE06 without spin–orbit coupling missed the measured gap by 0.3 eV on average, either way."}, "notes": ["The change that spin–orbit coupling makes to the gap is from HSE06 made self-consistent with it.", "In our tests on five halides of Tl or Pb, HSE06's gap with the coupling was 0.4 to 1.0 eV narrower than the measured one.", "Coordinates of k are in the reciprocal axes of the conventional cell."], "values": {"band_gap_eV": 2.54, "gap_type": "direct", "valence_top_at": "zone-boundary point k = (0.5, 0, 0.5)", "conduction_bottom_at": "zone-boundary point k = (0.5, 0, 0.5)", "least_direct_gap_eV": 2.54, "band_gap_with_spin_orbit_eV": 2.33, "least_direct_gap_with_spin_orbit_eV": 2.33}, "structure": {"cell": {"a": 4.618, "c": 32.59}, "sites": [["Tl", "4e", 0, 0, 0.1974], ["Tl", "4e", 0, 0, 0.4008], ["Ga", "2a", 0, 0, 0], ["Br", "2b", 0, 0, 0.5], ["Br", "4e", 0, 0, 0.0939], ["Br", "4e", 0, 0, 0.2971]], "relaxed_in": "r²SCAN+rVV10", "starting_structure": "a calculated one from the Alexandria database"}, "ground_state": {"method": "r²SCAN+rVV10", "program": "dft", "energy_above_hull_meV_per_atom": 80, "band_gap_eV": 2.11, "band_gap_with_spin_orbit_eV": 1.91, "magnetic_order": "none"}, "run_times": {"this_property": ["HSE06 single point with band energies (10 atoms, 25 k-points, bands at 1 k-point): 12 s on 16 vCPUs (Intel Xeon).", "HSE06+SOC single point with band energies (10 atoms, 25 k-points, bands at 1 k-point): 2.2 min on 16 vCPUs (Intel Xeon).", "Together these used 39 vCPU-minutes."]}}